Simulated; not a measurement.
{"formula": "NiS", "space_group": "P4_2/mnm", "property": "relaxed structure and formation energy", "method": {"name": "r²SCAN", "program": "dft", "known_error": "On compounds other than oxides and halides in our tests, it missed measured formation enthalpies by 0.06 eV per atom and volumes by 1.6% on average. Its competing phases and elements may have used any of our builds. Put on one zero, their energies agreed within 0.13 meV per atom in nine of ten, but about one magnetic run in fifty ended in another state."}, "notes": ["A learned potential took the relaxation's first steps, and DFT finished it. No distortion of lower symmetry was looked for, except any that an order of spins or orbitals brings, so the crystal may be unstable against one.", "The hull is built from a list of measured and predicted phases of these elements, in the same method. Most of those were relaxed by a learned potential and then loosely by DFT, which in a few left the potential's cell as it was.", "In our tests the cohesive energies of 22 transition metals missed by 0.4 eV per atom on average, and a compound carries its elements' errors in proportion.", "The states at the Fermi level are averaged over about 0.1 eV.", "The formation energy is relative to ferromagnetic fcc Ni and orthorhombic S₈."], "structure": {"cell": {"a": 6.102, "c": 3.434}, "sites": [["Ni", "4f", 0.1424, 0.1424, 0], ["S", "4g", 0.2062, 0.7938, 0]], "relaxed_in": "r²SCAN", "before_relaxation": {"source": "a calculated one from the Alexandria database", "space_group": "P4_2/mnm", "cell": {"a": 6.188, "c": 3.43}, "sites": [["Ni", "4f", 0.1422, 0.1422, 0], ["S", "4g", 0.2051, 0.7949, 0]]}}, "values": {"formation_energy_eV_per_atom": -0.461, "energy_above_hull_meV_per_atom": 26, "cohesive_energy_eV_per_atom": 4.26, "band_gap_eV": 0.0, "states_at_fermi_level_per_eV_per_atom": 0.66, "unenhanced_sommerfeld_coefficient_mJ_per_K2_per_mol_of_atoms": 1.57, "density_g_per_cm3": 4.72, "volume_Å3_per_atom": 15.98, "magnetic_order": "none", "dimensions_of_bonding": 3, "is_polar": false, "nearest_neighbours_Å": {"Ni–S": 2.16}, "neighbours": {"Ni": "4 S at 2.16 Å and 1 Ni at 2.46 Å [NiS₄ tetrahedron]", "S": "4 Ni at 2.16 Å"}, "lowest_mixture_of_other_formulas": [{"formula": "Ni3S4", "space_group": "Fd-3m", "share_of_atoms": 0.583, "formation_energy_eV_per_atom": -0.484, "structure_is_from": "the Materials Project"}, {"formula": "Ni3S2", "space_group": "R32", "share_of_atoms": 0.417, "formation_energy_eV_per_atom": -0.432, "structure_is_from": "the Materials Project"}], "energy_above_that_mixture_meV_per_atom": 2}, "measured": ["Measured on NiS (nickel arsenide structure, P63/mmc): Sommerfeld coefficient 3.56 mJ/(K²·mol of atoms) (metallic phase stabilised by non-stoichiometry).", "Measured on NiS (NiAs type, P63/mmc): Sommerfeld coefficient 3 mJ/(K²·mol of atoms) (approximate, metallic high-temperature or high-pressure phase).", "Measured on NiS (hexagonal NiAs-type, low-temperature phase, P63/mmc): band gap 0.15 eV (single crystal, optical reflectivity).", "Measured on NiS (phase not stated): cohesive energy 797 kJ/mol (heats of formation).", "Measured on NiS (millerite, R3m): cohesive energy 4.12 eV per atom.", "Measured on NiS (rhombohedral, R3m): density 5.5 g/cm³.", "Measured on NiS (millerite, R3m): density 5.41 g/cm³.", "Measured on NiS (millerite, R3m): density 5.5 g/cm³ (given as specific gravity).", "Measured on NiS (millerite, R3m): formation enthalpy -82 kJ/mol (298.15 K).", "Measured on NiS (millerite, R3m): formation enthalpy -84.868 kJ/mol, or -0.4398 eV/atom (298.15 K).", "Measured on NiS (α): formation enthalpy -0.425 eV/atom.", "Measured on NiS (R3m): volume 13.96 Å³/atom (diffraction).", "Measured on NiS (R3m): volume 14.02 Å³/atom (diffraction)."], "notes_on_the_results": {"notes": ["Through its 4 S, Ni shares an edge with 1 Ni, and corners with 10 Ni (Ni–S–Ni 105 to 120°).", "The crystal lies 26 meV per atom above another structure of this formula, a measured one (COD 9009240) in space group P6_3/mmc. That structure has a formation energy of −0.486 eV per atom and 14.0 Å³ per atom, and is listed with 24 atoms in its primitive cell. On its own mesh of k-points, that structure's gap is 0.7 eV in r²SCAN (a full calculation may find another magnetic order, and a gap that differs by about 1 eV).", "The relaxed crystal is itself among the listed phases, one from Alexandria.", "No lower state came from starting with parallel or opposed spins. The first, coarse run had moments, which died in the relaxation."]}, "run_times": {"relaxation_and_ground_state": ["The learned potential PET-OMat, first guess at the structure, which DFT may not use (8 atoms): 14 s on 4 vCPUs (AMD EPYC).", "r²SCAN single point, 9 runs (8 atoms): from 7 s (72 k-points, spin-polarised) to 30 s (350 k-points, spin-polarised, light settings) on 4 vCPUs (Intel Xeon), summing to 2.2 min.", "r²SCAN single point, 3 runs (16 atoms, 192 k-points, spin-polarised, light settings): 9 to 11 s each on 16 vCPUs (AMD EPYC), summing to 29 s.", "r²SCAN relaxation, 3 runs (8 atoms, 5 steps): from 10 s (300 k-points, spin-polarised) to 18 s (640 k-points) on 16 vCPUs, summing to 40 s.", "r²SCAN single point with band energies (8 atoms, 350 k-points, bands at 183 k-points): 17 s on 4 vCPUs (Intel Xeon).", "Together these used 29 vCPU-minutes."]}}